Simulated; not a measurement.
{"formula": "PdCrSbO6", "space_group": "P4_2nm", "property": "infrared spectrum", "method": {"name": "r²SCAN+U (U = 1 eV on Cr), from the harmonic vibrations at Γ and the Born charges, with those charges from Berry phases, and with the electronic permittivity in PBEsol+U (U = 2.8 eV on Cr)", "program": "dft", "known_error": "In our tests of r²SCAN on 200 measured infrared and Raman lines of 41 crystals, half of the frequencies were within 1.6% and nine in ten within 7%, soft ones worst, but no intensity was compared with a measurement; none of those tests was on a magnet."}, "notes": ["By symmetry, the optical modes are 3B1 + 9B2, seen in Raman spectra alone; 8A1 + 14E, seen in both Raman and infrared spectra; and 3A2, seen in neither.", "Only a few kinds of bond are examined in naming a mode's motion, so it may also stretch others.", "The lines are at their harmonic, transverse frequencies. Stability away from Γ wasn't calculated. Intensities are areas, averaged over directions and for a mole of the formula as it's written. A relative one has the largest as 100, and is null where symmetry forbids the line. Brackets give the direction of the field that is absorbed. Only the main shares of the kinetic energy are given.", "The values leave out spin–orbit coupling.", "The remaining notes are on the crystal's structure and ground state.", "In our tests on oxides, the gap in r²SCAN with a U missed measured ones by 0.5 eV on average, and was about as often too wide as too narrow.", "r²SCAN+U can choose the wrong magnetic order, or give one to a crystal that really has none."], "caution": "Some of these results are doubtful; see the notes after them.", "values": {"infrared_active_lines": 22, "strongest_line_cm-1": 571, "its_intensity_km_per_mol": 1896, "total_intensity_km_per_mol": 7052, "highest_polar_longitudinal_frequency_cm-1": 756, "lines": [{"frequency_cm-1": 72, "symmetry": "B1", "relative_intensity": null, "raman_active": true, "kinetic_energy": "O 100%"}, {"frequency_cm-1": 131, "symmetry": "E (⊥ c)", "relative_intensity": 0, "raman_active": true, "kinetic_energy": "Sb 69%"}, {"frequency_cm-1": 180, "symmetry": "E (⊥ c)", "relative_intensity": 0, "raman_active": true, "kinetic_energy": "Pd 45%, Cr 32%, O 20%"}, {"frequency_cm-1": 189, "symmetry": "A2", "relative_intensity": null, "raman_active": false, "kinetic_energy": "O 100%"}, {"frequency_cm-1": 201, "symmetry": "B2", "relative_intensity": null, "raman_active": true, "kinetic_energy": "Sb 53%, Pd 28%"}, {"frequency_cm-1": 211, "symmetry": "E (⊥ c)", "relative_intensity": 6, "raman_active": true, "kinetic_energy": "O 71%, Sb 23%"}, {"frequency_cm-1": 240, "symmetry": "A2", "relative_intensity": null, "raman_active": false, "kinetic_energy": "O 100%"}, {"frequency_cm-1": 250, "symmetry": "E (⊥ c)", "relative_intensity": 10, "raman_active": true, "kinetic_energy": "O 65%"}, {"frequency_cm-1": 264, "symmetry": "B2", "relative_intensity": null, "raman_active": true, "kinetic_energy": "Pd 52%, Sb 30%, O 18%"}, {"frequency_cm-1": 268, "symmetry": "E (⊥ c)", "relative_intensity": 14, "raman_active": true, "kinetic_energy": "O 77%, Sb 19%"}, {"frequency_cm-1": 287, "symmetry": "E (⊥ c)", "relative_intensity": 3, "raman_active": true, "kinetic_energy": "O 49%, Pd 23%, Cr 16%"}, {"frequency_cm-1": 303, "symmetry": "B1", "relative_intensity": null, "raman_active": true, "kinetic_energy": "O 100%"}, {"frequency_cm-1": 304, "symmetry": "E (⊥ c)", "relative_intensity": 2, "raman_active": true, "kinetic_energy": "Cr 68%, Pd 17%"}, {"frequency_cm-1": 313, "symmetry": "A1 (∥ c)", "relative_intensity": 5, "raman_active": true, "kinetic_energy": "Sb 55%, Pd 39%"}, {"frequency_cm-1": 323, "symmetry": "B2", "relative_intensity": null, "raman_active": true, "kinetic_energy": "Cr 69%, O 22%"}, {"frequency_cm-1": 329, "symmetry": "B1", "relative_intensity": null, "raman_active": true, "kinetic_energy": "O 100%"}, {"frequency_cm-1": 338, "symmetry": "E (⊥ c)", "relative_intensity": 21, "raman_active": true, "kinetic_energy": "Cr 40%, Pd 33%, Sb 17%"}, {"frequency_cm-1": 345, "symmetry": "A2", "relative_intensity": null, "raman_active": false, "kinetic_energy": "O 100%"}, {"frequency_cm-1": 364, "symmetry": "A1 (∥ c)", "relative_intensity": 0, "raman_active": true, "kinetic_energy": "Cr 72%, Pd 19%"}, {"frequency_cm-1": 520, "symmetry": "E (⊥ c)", "relative_intensity": 5, "raman_active": true, "kinetic_energy": "O 92%", "motion": "stretches Cr–O"}, {"frequency_cm-1": 552, "symmetry": "E (⊥ c)", "relative_intensity": 3, "raman_active": true, "kinetic_energy": "O 97%", "motion": "stretches Cr–O"}, {"frequency_cm-1": 571, "symmetry": "A1 (∥ c)", "relative_intensity": 100, "raman_active": true, "kinetic_energy": "O 78%"}, {"frequency_cm-1": 572, "symmetry": "B2", "relative_intensity": null, "raman_active": true, "kinetic_energy": "O 95%"}, {"frequency_cm-1": 577, "symmetry": "E (⊥ c)", "relative_intensity": 28, "raman_active": true, "kinetic_energy": "O 94%"}, {"frequency_cm-1": 583, "symmetry": "A1 (∥ c)", "relative_intensity": 16, "raman_active": true, "kinetic_energy": "O 93%", "motion": "stretches Cr–O"}, {"frequency_cm-1": 594, "symmetry": "E (⊥ c)", "relative_intensity": 35, "raman_active": true, "kinetic_energy": "O 93%", "motion": "stretches Sb–O"}, {"frequency_cm-1": 598, "symmetry": "A1 (∥ c)", "relative_intensity": 0, "raman_active": true, "kinetic_energy": "O 98%"}, {"frequency_cm-1": 604, "symmetry": "E (⊥ c)", "relative_intensity": 20, "raman_active": true, "kinetic_energy": "O 92%", "motion": "stretches Cr–O and Sb–O"}, {"frequency_cm-1": 632, "symmetry": "B2", "relative_intensity": null, "raman_active": true, "kinetic_energy": "O 81%", "motion": "stretches Cr–O"}, {"frequency_cm-1": 653, "symmetry": "B2", "relative_intensity": null, "raman_active": true, "kinetic_energy": "O 88%"}, {"frequency_cm-1": 679, "symmetry": "E (⊥ c)", "relative_intensity": 99, "raman_active": true, "kinetic_energy": "O 91%", "motion": "stretches Sb–O"}, {"frequency_cm-1": 681, "symmetry": "A1 (∥ c)", "relative_intensity": 3, "raman_active": true, "kinetic_energy": "O 100%", "motion": "stretches Sb–O and Cr–O"}, {"frequency_cm-1": 700, "symmetry": "B2", "relative_intensity": null, "raman_active": true, "kinetic_energy": "O 94%", "motion": "stretches Cr–O and Sb–O"}, {"frequency_cm-1": 751, "symmetry": "A1 (∥ c)", "relative_intensity": 0, "raman_active": true, "kinetic_energy": "O 97%", "motion": "stretches Sb–O and Cr–O"}, {"frequency_cm-1": 752, "symmetry": "B2", "relative_intensity": null, "raman_active": true, "kinetic_energy": "O 94%", "motion": "stretches Sb–O"}, {"frequency_cm-1": 756, "symmetry": "A1 (∥ c)", "relative_intensity": 0, "raman_active": true, "kinetic_energy": "O 99%", "motion": "stretches Sb–O"}, {"frequency_cm-1": 764, "symmetry": "B2", "relative_intensity": null, "raman_active": true, "kinetic_energy": "O 99%", "motion": "stretches Sb–O"}]}, "structure": {"cell": {"a": 4.572, "c": 9.241}, "sites": [["Pd", "2a", 0, 0, 0], ["Cr", "2a", 0, 0, 0.333], ["Sb", "2a", 0, 0, 0.6658], ["O", "4c", 0.1925, 0.1925, 0.1689], ["O", "4c", 0.1924, 0.1924, 0.4993], ["O", "4c", 0.1946, 0.1946, 0.8315]], "relaxed_in": "r²SCAN+U (U = 1 eV on Cr)", "starting_structure": "a calculated one from the Alexandria database"}, "ground_state": {"method": "r²SCAN+U", "program": "dft", "energy_above_hull_meV_per_atom": 7, "magnetic_order": "antiferromagnetic"}, "notes_on_the_results": {"notes": ["HSE06 gave no electronic permittivity. The response to a field didn't converge with the k-points of our usual mesh, and no finer one was run. So PBEsol stood in for HSE06, with a U of 2.8 eV on Cr. In our tests PBEsol+U's value was 8 to 34% above HSE06's in seven magnets, and 81% in one with a narrow gap, so it doesn't compare well with another crystal's in HSE06.", "The second strongest line, at 679 cm⁻¹, is 99% as strong as the strongest, so a small error could make them change places.", "The Born charges, as means over directions and each element's atoms, are 3.43 for Pd, 3.16 for Cr, 5.49 for Sb and −2.01 for O. A line's dipole needn't follow from the mean Born charges, since their principal values run from 2.18 to 4.24 for Pd, from 2.12 to 3.88 for Cr, from 4.42 to 6.60 for Sb and from −3.58 to −0.91 for O."]}, "run_times": {"this_property": ["r²SCAN+U finite-difference Γ-point phonons with their ground state (36 atoms, 75 k-points, spin-polarised): 20 min on 16 vCPUs (Intel Xeon).", "r²SCAN+U single point with Berry-phase polarisation, 22 runs (36 atoms, 6×6×6 k-mesh, spin-polarised): 53 s to 5.0 min each on 16 vCPUs, summing to 58 min.", "HSE06 single point (36 atoms, 32 k-points, spin-polarised): 2.4 min on 16 vCPUs (Intel Xeon).", "HSE06 DFPT permittivity and Born charges with their ground state (36 atoms, 32 k-points, spin-polarised): 67 min on 32 vCPUs (Intel Xeon).", "PBEsol+U single point (36 atoms, 32 k-points, spin-polarised): 25 s on 4 vCPUs (AMD EPYC).", "PBEsol+U single point (36 atoms, 100 k-points, spin-polarised): 13 s on 16 vCPUs (AMD EPYC).", "PBEsol+U single point with band energies, 3 runs (36 atoms, 100 k-points, spin-polarised): from 35 s (bands at 24 k-points) to 57 s (bands at 39 k-points) on 16 vCPUs (Intel Xeon), summing to 2.4 min.", "PBEsol+U DFPT permittivity and Born charges with their ground state (36 atoms, 100 k-points, further k-points of its own for the field's response, spin-polarised): 4.3 min on 16 vCPUs (Intel Xeon).", "Together these used 59 vCPU-hours."]}}